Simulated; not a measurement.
{"formula": "Sc2NiSi2", "space_group": "P4/mbm", "property": "plasma frequency and Fermi velocity", "method": {"name": "r²SCAN", "program": "The DFT code and BoltzTraP2 26.3.1", "known_error": "In our tests on 28 metals, its plasma frequencies missed the measured ones by 13% in the median and were mostly too high, most of all in the magnets Fe and FeSn, at 1.7 and 2.6 times the measured."}, "notes": ["BoltzTraP2 interpolated the bands from 828 irreducible k-points. The sums over the Fermi surface are at 300 K, without spin–orbit coupling. The plasma frequency is Drude's, unscreened. All electrons are taken to have one mean free path λ, which isn't calculated. Correlations that make electrons heavier are left out."], "caution": "The crystal's structure or ground state is in some doubt; see the notes after the results.", "values": {"plasma_frequency_eV": 2.22, "rms_fermi_velocity_1e5_m_per_s": 2.7, "resistivity_times_mean_free_path_1e-16_ohm_m2": 28.2, "lowest_plasma_frequency_eV": 2.0, "highest_plasma_frequency_eV": 2.61, "resistivity_times_mean_free_path_along_best_axis_1e-16_ohm_m2": 20.7, "resistivity_times_mean_free_path_along_worst_axis_1e-16_ohm_m2": 34.3}, "structure": {"cell": {"a": 6.126, "c": 4.23}, "sites": [["Sc", "4g", 0.1706, 0.6706, 0], ["Ni", "2b", 0, 0, 0.5], ["Si", "4h", 0.3596, 0.8596, 0.5]], "relaxed_in": "r²SCAN", "starting_structure": "a calculated one from the Alexandria database"}, "ground_state": {"method": "r²SCAN", "program": "dft", "energy_above_hull_meV_per_atom": 82, "magnetic_order": "none"}, "notes_on_the_results": {"notes": ["The plasma frequency is 2.00 eV in the ab plane and 2.61 along c, with a root mean square of 2.22. On their own k-mesh, these sums have 0.41 states per eV and atom at the Fermi level.", "The resistivity times λ is 34.3 × 10⁻¹⁶ Ω m² in the ab plane and 20.7 along c, with a harmonic mean of 28.2.", "The remaining notes are on the crystal's structure and ground state.", "Another structure of this formula, one built by analogy with a form of Sc₂FeSi₂, in space group C2/m, lies 78 meV per atom below the crystal."]}, "run_times": {"this_property": ["r²SCAN single point with band energies (10 atoms, 300 k-points, bands at 60 k-points): 24 s on 4 vCPUs (Intel Xeon).", "r²SCAN single point with band energies, 6 runs (10 atoms, 300 k-points): from 6 s (bands at 135 k-points) to 12 s (bands at 320 k-points) on 16 vCPUs, summing to 53 s.", "BoltzTraP2, band interpolation and Boltzmann transport, 4 runs (10 atoms, 7 bands): from 4 s (60 irreducible k-points) to 9 s (828 irreducible k-points) on 4 vCPUs (AMD EPYC), summing to 22 s.", "Together these used 17 vCPU-minutes."]}}